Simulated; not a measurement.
{"formula": "TiTa8", "space_group": "I4/mmm", "property": "magnetic moments under pressure", "method": {"name": "r²SCAN, from cells of slightly less and more volume with the shape and atoms relaxed, at 0 K", "program": "dft", "known_error": "In our tests of r²SCAN on three strongly magnetic metals, the net moment's fall with pressure was within 12% of the measured one in two of them, but three times too small in YFe₂, and in 29 crystals whose d ln m/d ln V was 1 or more, another meta-GGA found no magnetic order in half, and typically differed by a factor of two in the rest."}, "notes": ["The values leave out spin–orbit coupling.", "The remaining notes are on the crystal's structure and ground state.", "r²SCAN can give a metal moments that are too large, or that the real one lacks, and can choose the wrong order."], "caution": "The crystal's structure or ground state is in some doubt; see the notes after the results.", "values": {"log_moment_slope_with_log_volume": 9.8, "hydrostatic_bulk_modulus_GPa": 186}, "structure": {"cell": {"a": 9.873, "c": 3.312}, "sites": [["Ti", "2a", 0, 0, 0], ["Ta", "8h", 0.3328, 0.3328, 0], ["Ta", "8i", 0.3325, 0, 0]], "relaxed_in": "r²SCAN", "starting_structure": "a calculated one from the Alexandria database"}, "ground_state": {"method": "r²SCAN", "program": "dft", "energy_above_hull_meV_per_atom": 38, "magnetic_order": "antiferromagnetic", "kind_of_order_is_decided_in_this_method": false}, "notes_on_the_results": {"notes": ["With 2% less and more volume (steps of 0.02 in ln V), and the shape and atoms relaxed, in the same magnetic order, the pressure changes by +3.85 and −3.59 GPa, which is a bulk modulus of 186 GPa. Each 1% of volume changes a by 0.33% and c by 0.34%.", "The integral of the spin density's size, which is 0.15 μB per atom, changes by −20.77% when squeezed and by +18.42% when stretched, so d ln m/d ln V is 9.80.", "The remaining notes are on the crystal's structure and ground state.", "The magnetic order is undecided, since the lowest states are too close to rank with confidence."]}, "run_times": {"this_property": ["r²SCAN relaxation in a fixed cell, 9 runs (18 atoms, 288 k-points, spin-polarised): from 60 s (1 step) to 1.9 min (3 steps) on 16 vCPUs (Intel Xeon), summing to 13 min."]}}